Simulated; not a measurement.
{"series": "Hf(N(CH3)2)3(Cp)* + H* → Hf(N(CH3)2)3* + CpH* (CpH is cyclopentadiene, C5H6) (Cp is cyclopentadienyl, C5H5), on the clean faces of conductors", "what_changes": "the face", "about": "These values are gathered from the members' own records, and the series may have further members that aren't given here. A pair of members is compared in the methods that have both. The methods disagree on it if two put it in opposite orders, each by more than any stated margin, and it's otherwise too close to tell if one is within that margin. Signs are counted likewise. A percentage is null where the mean size is within the margin. Agreement between methods doesn't show that they're right.", "quantities": [{"quantity": "the reaction's energy, in eV", "methods_and_checks": ["Plane-wave PAW DFT. rev-vdW-DF2 made the structures and vibrations, from starts that learned potentials proposed, and r²SCAN+rVV10, optB88-vdW and RPBE are single points on those structures. optB88-vdW is close kin to rev-vdW-DF2, so their agreement shows little, and RPBE has no dispersion, so it binds large fragments too weakly. A star marks what is adsorbed. Each fragment is alone in its cell on a clean face, where a film that grows is crowded and rough. Energies are electronic, with no zero-point energy unless they say so. Against 9 binding energies of H, O and small molecules on Ru, Rh and Ir, derived from measurements, the mean absolute error was 0.33 eV (29% of the mean size) in rev-vdW-DF2, 0.49 (43%) in r²SCAN+rVV10, 0.33 (29%) in optB88-vdW and 0.29 (25%) in RPBE. In rev-vdW-DF2, all of them were too strong. RPBE's error is mostly that of NH₃ and two alkanes, which it binds too weakly or not at all. In rev-vdW-DF2, 7 differences between them of over 0.2 eV (0.61 on average) were 25% off, and 100% had the right sign. So rev-vdW-DF2 missed our pass mark (0.2 eV and 25%, with differences under 50% off and 85% right in sign). Trends between faces are barely tested. No measured case had a halogen, a precursor or a large ligand, or was on Mo or a compound. In all 26 whole reactions that were checked against tabulated enthalpies (of metal halides, carbonyls and RuO₄), all four methods put the way from the gaseous precursor to the film too far uphill, by a mean 1.6 to 1.9 eV a molecule (47% to 57% of the mean size). Their spread doesn't show this error, and how it's shared among the steps is unknown."], "members": [{"member": "HfN(100)", "rev-vdW-DF2": -0.31, "r²SCAN+rVV10": -0.41, "optB88-vdW": -0.34, "RPBE": -0.81}, {"member": "HfSi(210)", "note": "Hf(N(CH3)2)3(Cp)* is taken as it lands from the gas, with no full bond from its Hf to the slab. A form with one may be much lower, and may be the one in which it lands on another face.", "rev-vdW-DF2": -0.93, "r²SCAN+rVV10": -0.89, "optB88-vdW": -0.79, "RPBE": -0.53}], "agreement": {"margin": 0.05, "all methods but RPBE": {"on_each_member's_sign": {"agree": 2, "disagree": 0}, "on_each_pair's_order": {"agree": 1, "disagree": 0}}, "all methods": {"on_each_member's_sign": {"agree": 2, "disagree": 0}, "on_each_pair's_order": {"agree": 0, "disagree": 1}}, "r²SCAN+rVV10 against rev-vdW-DF2": {"on_each_member's_sign": {"agree": 2, "disagree": 0}, "on_each_pair's_order": {"agree": 1, "disagree": 0}, "mean_difference": -0.03, "mean_absolute_difference_as_percent_of_the_mean_size": 11.3, "mean_absolute_difference_in_changes_between_members_as_percent_of_their_mean_size": 22.6}, "optB88-vdW against rev-vdW-DF2": {"on_each_member's_sign": {"agree": 2, "disagree": 0}, "on_each_pair's_order": {"agree": 1, "disagree": 0}, "mean_difference": 0.055, "mean_absolute_difference_as_percent_of_the_mean_size": 13.7, "mean_absolute_difference_in_changes_between_members_as_percent_of_their_mean_size": 27.4}, "RPBE against rev-vdW-DF2": {"on_each_member's_sign": {"agree": 2, "disagree": 0}, "on_each_pair's_order": {"agree": 0, "disagree": 1}, "mean_difference": -0.05, "mean_absolute_difference_as_percent_of_the_mean_size": 72.6, "mean_absolute_difference_in_changes_between_members_as_percent_of_their_mean_size": 145.2}}}, {"quantity": "the barrier, as the rise from the reactants to the highest of them, the top and the products, in eV", "methods_and_checks": ["Plane-wave PAW DFT. rev-vdW-DF2 made the structures and vibrations, from starts that learned potentials proposed, and r²SCAN+rVV10, optB88-vdW and RPBE are single points on those structures. optB88-vdW is close kin to rev-vdW-DF2, so their agreement shows little, and RPBE has no dispersion, so it binds large fragments too weakly. A star marks what is adsorbed. Each fragment is alone in its cell on a clean face, where a film that grows is crowded and rough. Energies are electronic, with no zero-point energy unless they say so. Against 15 barriers of small molecules on Ru, Rh, Ir and NiAl, derived from measurements (three are those of functionals that match molecular beams, one of them RPBE), the mean absolute error was 0.41 eV (46% of the mean size) in rev-vdW-DF2, 0.50 (55%) in r²SCAN+rVV10, 0.35 (39%) in optB88-vdW and 0.16 (18%) in RPBE. On average rev-vdW-DF2 put the 7 from the gas 0.56 eV (77%) too low, the 5 splittings on the surface 0.29 eV (31%) too low and the 3 recombinations 0.28 eV (22%) too high. In rev-vdW-DF2, 29 differences between them of over 0.2 eV (0.87 on average) were 58% off, and 86% had the right sign. So rev-vdW-DF2 missed our pass mark (0.2 eV and 25%, with differences under 50% off and 85% right in sign). RPBE met it. Trends between faces are barely tested. No measured case had a halogen, a precursor or a large ligand, or was on Mo or a silicide. In all 26 whole reactions that were checked against tabulated enthalpies (of metal halides, carbonyls and RuO₄), all four methods put the way from the gaseous precursor to the film too far uphill, by a mean 1.6 to 1.9 eV a molecule (47% to 57% of the mean size). Their spread doesn't show this error, and how it's shared among the steps is unknown."], "members": [{"member": "HfN(100)", "note": "On the lowest proposed path DFT couldn't converge this step's saddle, so the barrier is only an estimate, which may be too high or too low. ", "r²SCAN+rVV10": 2.76, "optB88-vdW": 2.84, "RPBE": 2.77}, {"member": "HfSi(210)", "note": "On the lowest proposed path DFT couldn't converge this step's saddle, so the barrier is only an estimate, which may be too high or too low. Hf(N(CH3)2)3(Cp)* is taken as it lands from the gas, with no full bond from its Hf to the slab. A form with one may be much lower, and may be the one in which it lands on another face. ", "rev-vdW-DF2": 0.56, "r²SCAN+rVV10": 0.56, "optB88-vdW": 0.54, "RPBE": 0.59}]}]}